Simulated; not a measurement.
{"formula": "BaRhPt2In4", "space_group": "R-3m", "property": "electric field gradients and quadrupole couplings", "method": {"name": "r²SCAN", "program": "our DFT code", "known_error": "In our tests on 74 crystals, 83 quadrupole couplings of various elements lay typically 10% from the measured ones, and within 25% four times in five, though small ones can be far off."}, "notes": ["The gradients are for atoms at rest. Vzz is the tensor's principal value of largest size. A coupling is the size of eQVzz/h, for the isotope's tabulated quadrupole moment Q (Stone, IAEA, INDC(NDS)-0833, 2021). A site's number counts its element's sites in the structure's order. The gradients are calculated with harder PAW data than usual, which can change the gradients at elements other than Pt by about a tenth.", "Spin–orbit coupling is left out, which can move the gradients at and beside Pt and In. In our tests it moved some heavy elements' by next to nothing, and Bi's in Bi₂Se₃ by over half.", "The gradient at Pt is what is left of large parts that cancel. In our repeats of gradients over 0.3 × 10²¹ V/m² that passed our other checks, our DFT code's and VASP's sizes differed by over a quarter at 3 of 36 sites of Pd and 12 of 55 of Pt."], "caution": "Some of these results are doubtful; see the notes after them.", "structure": {"cell": {"a": 4.543, "c": 31.036}, "sites": [["Ba", "3a", 0, 0, 0], ["Rh", "3b", 0, 0, 0.5], ["Pt", "6c", 0, 0, 0.226], ["In", "6c", 0, 0, 0.1354], ["In", "6c", 0, 0, 0.4088]], "relaxed_in": "r²SCAN", "starting_structure": "a calculated one from the Alexandria database"}, "values": {"sites": {"Ba": {"Vzz_1e21_V_per_m2": 1.43, "asymmetry": 0.0, "isotope": "137Ba", "quadrupole_coupling_size_MHz": 8.18, "highest_NQR_line_MHz": 4.09}, "Rh": {"Vzz_1e21_V_per_m2": -0.59, "asymmetry": 0.0}, "In1": {"Vzz_1e21_V_per_m2": 10.6, "asymmetry": 0.0, "isotope": "115In", "quadrupole_coupling_size_MHz": 197, "highest_NQR_line_MHz": 32.8}, "In2": {"Vzz_1e21_V_per_m2": -7.99, "asymmetry": 0.0, "isotope": "115In", "quadrupole_coupling_size_MHz": 149, "highest_NQR_line_MHz": 24.9}}}, "ground_state": {"method": "r²SCAN", "program": "our DFT code", "energy_above_hull_meV_per_atom": 91, "magnetic_order": "none"}, "notes_on_the_results": {"notes": ["At Pt, a coarser mesh of k-points changes the gradient by 12%.", "By Löwdin's projections, Pt's d orbitals hold 9.11 electrons, and dxy + dx²−y² − (dxz + dyz)/2 − dz² is −0.06, with z along the axis of Vzz. These counts move charge from anions to cations, so they compare only between sites with like neighbours, and to about 0.03 electron. A positive imbalance makes Vzz more positive, but uneven p orbitals, which aren't counted, often outweigh it.", "At Ba, Rh, In1 and In2, a coarser mesh of k-points may change the gradient by up to a quarter, or by 0.04 × 10²¹ V/m² where it is small."]}, "run_times": {"this_property": ["Our DFT code, r²SCAN single point with electric field gradients, 2 runs (8 atoms, 800 eV cutoff): 38 s (1,058 k-points) and 50 s (2,700 k-points) on 16 vCPUs (Intel Xeon).", "Our DFT code, r²SCAN single point (8 atoms, 578 k-points): 21 s on 4 vCPUs (AMD EPYC).", "Together these used 25 vCPU-minutes."]}}